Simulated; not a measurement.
{"formula": "Y2Pt3AuSn4", "space_group": "P-4m2", "property": "relaxed structure and formation energy", "method": {"name": "r²SCAN", "program": "our DFT code", "known_error": "On alloys and other crystals with few anions or none in our tests, it missed measured formation enthalpies by 0.05 eV per atom and volumes by 1.5% on average. Its competing phases and elements may have used any of our builds. Put on one zero, their energies agreed within 0.13 meV per atom in nine of ten, but about one magnetic run in fifty ended in another state."}, "notes": ["The values with spin–orbit coupling rest on a further run, with no atom moved. All the others leave it out. In our tests on six compounds, our DFT code and VASP differed by 0.01 eV per atom on average in the coupling's effect on the formation energy.", "The hull is built from a list of measured and predicted phases of these elements, in the same method. Most of those were relaxed by a learned potential and then loosely by DFT, which in a few left the potential's cell as it was.", "In our tests the cohesive energies of 22 transition metals missed by 0.4 eV per atom on average, and a compound carries its elements' errors in proportion.", "The states at the Fermi level are averaged over about 0.1 eV.", "A label such as Pt1 counts that element's sites, in the structure's order.", "The formation energy is relative to hcp Y (ferromagnetic in r²SCAN, unlike the real metal; the moments lower that metal by about 40 meV per Y atom), fcc Pt, fcc Au and grey Sn.", "Our list of phases has no other structure of this formula, so none was compared.", "r²SCAN puts grey tin, the reference for Sn, about 0.1 eV per atom too far below white tin, the metal (against the real difference in Mehl et al., arXiv:2010.07168). So a metal's formation energy can be about 0.1 eV too high for each Sn atom, as our fit to measured intermetallics also finds, with a wide scatter. That changes its energy above the hull only where elemental Sn is a competing phase."], "values": {"formation_energy_eV_per_atom": -0.76, "energy_above_hull_meV_per_atom": 126, "cohesive_energy_eV_per_atom": 4.93, "band_gap_eV": 0.0, "states_at_fermi_level_per_eV_per_atom": 0.37, "unenhanced_sommerfeld_coefficient_mJ_per_K2_per_mol_of_atoms": 0.88, "density_g_per_cm3": 10.8, "volume_Å3_per_atom": 22.06, "magnetic_order": "none", "formation_energy_with_spin_orbit_eV_per_atom": -0.744, "band_gap_with_spin_orbit_eV": 0.0, "states_at_fermi_level_with_spin_orbit_per_eV_per_atom": 0.37, "dimensions_of_bonding": 3, "is_polar": false, "nearest_neighbours_Å": {"Pt–Sn": 2.56, "Au–Sn": 2.69, "Y–Sn": 3.36}, "neighbours": {"Y": "8 Sn (4 at 3.36 and 4 at 3.66 Å), 6 Pt (2 at 3.43 and 4 at 3.49 Å) and 2 Au at 3.43 Å [1 more Sn at 4.08 Å]", "Pt1": "4 Sn at 2.69 Å, 4 Au at 3.17 Å and 4 Y at 3.43 Å", "Pt2": "5 Sn (1 at 2.56 and 4 at 2.66 Å) and 4 Y at 3.49 Å", "Au": "4 Sn at 2.69 Å, 4 Pt at 3.17 Å and 4 Y at 3.43 Å", "Sn1 and Sn2": "4 Pt at 2.66 Å, 4 Sn at 3.17 Å and 4 Y at 3.66 Å [distorted cuboctahedron]", "Sn3": "3 Pt (1 at 2.56 and 2 at 2.69 Å), 2 Au at 2.69 Å and 4 Y at 3.36 Å"}, "lowest_mixture_of_other_formulas": [{"formula": "PtSn", "space_group": "P6_3/mmc", "share_of_atoms": 0.4, "formation_energy_eV_per_atom": -0.607, "structure_is_from": "the Materials Project"}, {"formula": "YAuSn", "space_group": "F-43m", "share_of_atoms": 0.3, "formation_energy_eV_per_atom": -0.963, "structure_is_by_analogy": true}, {"formula": "YPtSn", "space_group": "P-62m", "share_of_atoms": 0.3, "formation_energy_eV_per_atom": -1.183, "structure_is_by_analogy": true}], "energy_above_that_mixture_meV_per_atom": 126}, "structure": {"cell": {"a": 4.483, "c": 10.978}, "sites": [["Y", "2g", 0, 0.5, 0.2362], ["Pt", "1a", 0, 0, 0], ["Pt", "2g", 0, 0.5, 0.6311], ["Au", "1b", 0.5, 0.5, 0], ["Sn", "1c", 0.5, 0.5, 0.5], ["Sn", "1d", 0, 0, 0.5], ["Sn", "2g", 0, 0.5, 0.8645]], "relaxed_in": "r²SCAN", "before_relaxation": {"source": "a guess, made by putting other elements into a known structure and scaling its cell", "space_group": "P-4m2", "cell": {"a": 4.575, "c": 10.581}, "sites": [["Y", "2g", 0, 0.5, 0.2501], ["Pt", "1a", 0, 0, 0], ["Pt", "2g", 0, 0.5, 0.62], ["Au", "1b", 0.5, 0.5, 0], ["Sn", "1c", 0.5, 0.5, 0.5], ["Sn", "1d", 0, 0, 0.5], ["Sn", "2g", 0, 0.5, 0.8702]]}}, "notes_on_the_results": {"notes": ["DFT reaches this structure both by itself and after a learned potential has taken the relaxation's first steps. No distortion of lower symmetry was looked for, except any that an order of spins or orbitals brings, so the crystal may be unstable against one.", "The YAuSn in the mixture lies 51 meV per atom below a measured form, which is in space group P6_3mc (COD 1510305).", "No lower state came from starting with parallel or opposed spins."]}, "run_times": {"relaxation_and_ground_state": ["The learned potential PET-MAD, first guess at the structure, which DFT may not use (10 atoms): 13 s on 4 vCPUs (AMD EPYC).", "Our DFT code, r²SCAN single point, 10 runs: from 11 s (10 atoms, 144 k-points, light settings) to 42 s (20 atoms, 72 k-points, spin-polarised, light settings) on 4 vCPUs (AMD EPYC), summing to 4.1 min.", "Our DFT code, r²SCAN single point, 2 runs (20 atoms, 72 k-points, spin-polarised, light settings): 22 to 23 s each on 16 vCPUs (AMD EPYC).", "Our DFT code, r²SCAN relaxation, 2 runs (10 atoms): 15 s (196 k-points, 6 steps) and 16 s (384 k-points, 5 steps) on 16 vCPUs (AMD EPYC).", "Our DFT code, r²SCAN relaxation (10 atoms, 72 k-points, 5 steps): 21 s on 4 vCPUs (AMD EPYC).", "Our DFT code, r²SCAN single point with band energies (10 atoms, 196 k-points, bands at 121 k-points): 12 s on 16 vCPUs (AMD EPYC).", "Our DFT code, r²SCAN single point with density of states (10 atoms, 147 k-points, 1,176-point k-mesh for the density of states): 15 s on 16 vCPUs (AMD EPYC).", "Our DFT code, r²SCAN+SOC single point with density of states (10 atoms, 147 k-points, 1,176-point k-mesh for the density of states): 37 s on 16 vCPUs (AMD EPYC).", "Together these used 56 vCPU-minutes."]}}